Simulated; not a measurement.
{"subject": "Diffusion of one Hf adatom on Al(110)", "series": ["Adatoms on Al(110), in which the adatom changes", "Hf adatoms on metals' fcc (110) faces, in which the substrate's metal changes"], "substrate": "The cell has Al₈₄ and one adatom, in 11.28 × 11.97 Å at 90°, and is 24.0 Å high. It was cut from the fcc crystal (a = 3.990 Å in r²SCAN+rVV10), with close-packed rows along x, and its lowest 36 atoms are held. The clean slab was relaxed in each semilocal method, also from one random shake, which found nothing lower by over 0.02 eV. No other reconstruction was tried, whatever the real face does.", "method": {"r²SCAN+rVV10": "Plane-wave PAW in the DFT code, with a cutoff of 450 eV (the middle of a smooth one), 3 × 3 k-points centred on Γ, Gaussian smearing of 0.15 eV extrapolated to zero, and a dipole correction. Spin is collinear, with a free moment. Each site and saddle is converged to 0.03 eV/Å on DFT's own forces, and each saddle's DFT curvature along its path is negative or nearly zero, unless a doubt says otherwise. Forces had an SCF tolerance of 1e-6 eV an atom, which is looser than the default. Each energy had the default, and the program's search for lower electronic states.", "PBEsol": "Converged in the same way at its own lattice constant (+0.6%), with a cutoff of 420 eV. Its points began at r²SCAN+rVV10's, and it had no search of its own for other sites or paths.", "RPBE": "Converged in the same way at its own lattice constant (+1.9%), with a cutoff of 420 eV. Its points began at r²SCAN+rVV10's, and it had no search of its own for other sites or paths.", "search": "The learned potential PET-MAD-S v1.6.0, corrected to this case's 22 r²SCAN+rVV10 points, proposed the structures. From 7 unlike places it found 1 site and traced 2 paths between sites. Exchange with the surface's atoms isn't covered. Every energy here is DFT's, but which sites a saddle joins, and the stability of each point in other directions, rest on that corrected potential.", "left_out": "The energies have no zero-point or thermal part, and no spin–orbit coupling. The cell is neutral, and the surface has no defects but those named."}, "known_errors": ["Against 87 measured barriers on flat faces, mostly of metals, r²SCAN+rVV10's median error is 26% (0.08 eV), more often too high than too low, which misses our mark of 20%. Between cases that share an adatom or a substrate and differ by over 0.1 eV, it has the right order in 169 of 186 pairs, with a mean error of 47% of the mean difference. The measurements have errors too, and those of different laboratories sometimes differ severalfold. On the 67 that all three have, the median errors are 25% in r²SCAN+rVV10, 26% in PBEsol and 19% in RPBE.", "Against 26 measured adsorption energies of metal atoms, nearly all on metals, r²SCAN+rVV10's median error is 26% (0.53 eV; always guessing the measured median gives 15%), and it binds too strongly in 21. That misses our mark of 10%.", "A harder search from other starts, begun on another potential, was made for 24 random cases of this sort. It changed none of 31 barriers by over 0.03 eV, and 2 more had a value in only one of the searches. Rearranged structures are only met by chance, and it met one over 0.1 eV below the usual search's lowest in 1 of those cases. In one its lowest site was 1.6 eV (20%) higher.", "In 15 random cases on flat metals, two more layers with a finer k-mesh and more vacuum changed barriers by a mean of 0.01 eV (2% of their mean size) and at most 0.03 eV, and adsorption energies by a mean of 0.04 eV (1% or less of their mean size) and at most 0.14 eV. In 1 case the larger cell gave no barrier. In one more the two cells' lowest sites were unlike structures, 2.8 eV apart.", "In 11 random cases on flat metals, a wider cell changed barriers by a mean of 0.01 eV (3% of their mean size) and at most 0.07 eV, and adsorption energies by a mean of 0.04 eV (1% of their mean size) and at most 0.11 eV. In one more the two cells' lowest sites were unlike structures, 1.1 eV apart."], "meanings": "An adsorption energy is from the clean slab and the free atom, and is negative where the atom binds. A barrier for hopping is the highest saddle on the lowest route that was found from the adatom's lowest site to a copy of it, less that site's energy. A structure counts as rearranged, and not as a site, if an atom of the slab has left its place, or if the adatom lies over 2 Å below where it would touch the slab from above (by covalent radii).", "doubts": ["Some of these results are doubtful; see the notes after them."], "energies_eV": {"barrier for hopping, in the easiest direction": {"r²SCAN+rVV10": 2.3, "PBEsol": 2.084, "RPBE": 1.886}, "adsorption energy": {"r²SCAN+rVV10": -5.501, "PBEsol": -5.876, "RPBE": -4.921}, "adsorption energy in the rearranged structure": {"r²SCAN+rVV10": -6.988}}, "not_found": ["r²SCAN+rVV10 has no barrier for hopping in any other direction, as the paths that were tried lead down into a rearranged structure."], "agreement_between_methods": ["The barrier for hopping spans 0.414 eV among these 3 methods, or 20% of their mean size.", "The adsorption energy spans 0.955 eV among these 3 methods, or 18% of their mean size.", "They agree on the sign of each energy that more than one of them gives."], "routes_in_r²SCAN+rVV10": {"barrier for hopping, in the easiest direction": "The route runs across the close-packed rows. On the corrected potential the route has 1 move, of 4.0 Å, and advances by (0.0, -4.0) Å."}, "sites_and_saddles_in_r²SCAN+rVV10": {"lowest site": {"place": "a hollow of the trough", "nearest_neighbours_A": "1 Al at 2.72, 4 Al at 2.78", "height_over_the_clean_slab's_outermost_atom_A": 1.42, "most_displaced_atom_of_the_slab": "Al, by 0.14 Å", "adatom's_Bader_charge_e": 0.29, "adatom's_Hirshfeld_moment_muB": 0.0, "change_in_the_work_function_eV": -0.39, "atoms_around_the_adatom_A": "Hf 0.00 0.00 0.00; Al -0.01 0.00 -2.72; Al 1.45 -1.99 -1.29; Al 1.45 1.99 -1.29; Al -1.46 -1.98 -1.29; Al -1.46 1.98 -1.29; Al 2.82 0.00 -2.69; Al -2.83 0.00 -2.69"}, "saddle of the hop in the easiest direction": {"energy_over_the_lowest_site_eV": 2.3, "nearest_neighbours_A": "2 Al at 2.60, 2 Al at 3.00", "height_over_the_clean_slab's_outermost_atom_A": 1.97, "most_displaced_atom_of_the_slab": "Al, by 0.83 Å", "adatom's_Hirshfeld_moment_muB": 0.87, "cell's_moment_muB": 1.02, "change_in_the_work_function_eV": -0.45, "adatom's_rough_share_of_the_motion_along_the_path": 0.84, "atoms_around_the_adatom_A": "Hf 0.00 0.00 0.00; Al -1.96 0.00 -1.71; Al 1.96 0.00 -1.71; Al 0.00 1.62 -2.52; Al 0.00 -1.62 -2.52; Al -1.42 -3.94 -1.97; Al 1.42 -3.94 -1.97; Al -1.42 3.94 -1.97; Al 1.42 3.94 -1.97"}, "rearranged structure": {"energy_over_the_lowest_site_eV": -1.487, "nearest_neighbours_A": "2 Al at 2.79, 1 Al at 2.81, 2 Al at 2.88, 2 Al at 2.90, 1 Al at 2.92", "height_over_the_clean_slab's_outermost_atom_A": 0.16, "most_displaced_atom_of_the_slab": "Al, by 3.05 Å, with its neighbours 1 Al at 2.59, 1 Al at 2.69, 1 Al at 2.73, 1 Hf at 2.81 Å", "adatom's_Hirshfeld_moment_muB": 0.0, "change_in_the_work_function_eV": 0.09, "atoms_around_the_adatom_A": "Hf 0.00 0.00 0.00; Al -1.51 -1.71 -1.60; Al 1.52 -1.75 -1.56; Al 1.69 -1.86 1.24; Al 0.05 0.25 -2.87; Al -2.88 0.20 -0.11; Al 2.89 0.20 -0.10; Al 1.43 2.17 -1.29; Al -1.40 2.19 -1.34; Al -0.11 -3.38 -0.04; Al -2.83 0.30 -2.95; Al 2.87 0.27 -2.95"}}, "clean_surface": {"work_function_eV": {"r²SCAN+rVV10": 4.03, "PBEsol": 4.01, "RPBE": 3.91}}, "free_atom": {"moment_muB": {"r²SCAN+rVV10": 2.0, "PBEsol": 2.0, "RPBE": 2.0}}, "notes_on_the_results": {"doubts": ["r²SCAN+rVV10 converged on a lower saddle than the one given, which the search's last paths don't include, so it may have missed a lower route.", "The search met a structure in which the atom has gone beneath the surface, or displaced or reacted with its atoms, and which is 1.49 eV lower in r²SCAN+rVV10. So any barriers are those of a metastable adatom, and the barrier to that structure, which wasn't calculated, may be lower.", "In r²SCAN+rVV10 a path between sites that is lower than the hop leads down into a rearranged structure, on the corrected potential. It wasn't counted as a hop, so the atom may well sink or react before it hops, and no rates are given."]}, "run_times": ["r²SCAN+rVV10 relaxation of a bulk metal in the DFT code (1 atoms): 7 s on 8 vCPUs (AMD EPYC).", "r²SCAN+rVV10 relaxation of a clean slab (84 atoms): 137 s on 16 vCPUs (AMD EPYC).", "search for sites and paths on the learned potential PET-MAD-S v1.6.0 (85 atoms): 259 s on 8 vCPUs (AMD EPYC).", "r²SCAN+rVV10 single points that steer the search in the DFT code, 5 runs (85 atoms): 11 to 14 s each on one H100.", "search for sites and paths on the learned potential PET-MAD-S v1.6.0, corrected to the DFT points so far, 3 runs (85 atoms): 419 to 1,328 s each on 8 vCPUs (AMD EPYC).", "r²SCAN+rVV10 points that settle a minimum, and its search for lower states, in the DFT code, 2 runs (85 atoms): 36 to 38 s each on one H100.", "r²SCAN+rVV10 points that settle a saddle, and its search for lower states, in the DFT code, 3 runs (85 atoms): 39 to 43 s each on one H100.", "r²SCAN+rVV10 single point of a clean slab, with the search for lower states, in the DFT code (84 atoms): 140 s on 16 vCPUs (AMD EPYC).", "r²SCAN+rVV10 states of a free atom in the DFT code (1 atoms): 61 s on 8 vCPUs (AMD EPYC).", "r²SCAN+rVV10 single points for the adatom's vibrations in the DFT code, 2 runs (85 atoms): 19 to 26 s each on one H100.", "PBEsol relaxation of a bulk metal in the DFT code (1 atoms): 5 s on 8 vCPUs (AMD EPYC).", "PBEsol relaxation of a clean slab, 2 runs (84 atoms): 12 to 55 s each on 16 vCPUs (AMD EPYC).", "PBEsol single point of a clean slab, with the search for lower states, in the DFT code (84 atoms): 99 s on 16 vCPUs (AMD EPYC).", "PBEsol states of a free atom in the DFT code (1 atoms): 22 s on 8 vCPUs (AMD EPYC).", "PBEsol points that settle a minimum, and its search for lower states, in the DFT code (85 atoms): 35 s on one H100.", "PBEsol points that settle a saddle, and its search for lower states, in the DFT code (85 atoms): 38 s on one H100.", "RPBE relaxation of a bulk metal in the DFT code (1 atoms): 6 s on 8 vCPUs (AMD EPYC).", "RPBE relaxation of a clean slab, 2 runs (84 atoms): 13 to 66 s each on 16 vCPUs (AMD EPYC).", "RPBE single point of a clean slab, with the search for lower states, in the DFT code (84 atoms): 122 s on 16 vCPUs (AMD EPYC).", "RPBE states of a free atom in the DFT code (1 atoms): 27 s on 8 vCPUs (AMD EPYC).", "RPBE points that settle a minimum, and its search for lower states, in the DFT code (85 atoms): 28 s on one H100.", "RPBE points that settle a saddle, and its search for lower states, in the DFT code (85 atoms): 41 s on one H100."]}